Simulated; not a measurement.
{"pair": "B–Na", "atomic_numbers": [5, 11], "series": ["Short-range repulsion between B and another atom", "Short-range repulsion between Na and another atom"], "about": "The energy of two neutral atoms as they're pushed together, over that of the separate atoms in the same method. It sets how an ion scatters and slows in plasma etching, sputtering and implantation. Each value is that of the lowest electronic state found with the nuclei at rest. A real collision can be too fast to stay in that state, and can eject electrons, and in a solid the neighbours change the last few eV.", "method": "All-electron calculations in PySCF, spin-unrestricted, with scalar relativity (spin-free X2C), Gaussian nuclei, density fitting and no spin–orbit coupling. The basis is Dyall's uncontracted all-electron triple-zeta one, to which we added even-tempered diffuse functions, and d and f functions in its gaps. It has no counterpoise correction. Of the functionals, r²SCAN is the main one, and only ωB97M-V has a term for dispersion.", "search": "At each distance r²SCAN searched the spins and the numbers of filled σ, π, δ and φ orbitals, in the like double-zeta basis, with real orbitals and the symmetry C2v. It moved one electron at a time, tried the neighbouring distances' configurations and orbitals, and tried opposite spins on the two atoms. The other methods ranked up to twelve of its configurations within 2 eV of its lowest, in that basis. Its own lowest few and each of theirs were then run in the triple-zeta basis, where each method gives its lowest. They all start from r²SCAN's orbitals, so they can miss a state that it puts higher or lacks, as where Hartree–Fock would part the two spins further, or slide into another of the same symmetry. No solution's stability was tested, so one may be a saddle point, and too high. For each free atom, up to eight within 2 eV were run in every method. A d-block atom was also run from every high-spin filling of its s and d orbitals, and of their hybrids. Under about 100 eV, Hartree–Fock then made a like search of its own for the pair, and gives the lower of its two results. MP2 and CCSD(T) weren't run on that search's states.", "correlated_methods": "CCSD(T) is unrestricted MP2 in the triple-zeta basis, plus the difference between CCSD(T) and MP2 in the double-zeta one, without its highest empty orbitals. For the pair it's the lowest over the configurations that are lowest in r²SCAN, ωB97M-V or MP2. A run with an amplitude over 0.6 has broken down, and isn't counted, for the pair or for an atom. CCSD(T) also needs the same Hartree–Fock determinant in both bases. So under 100 eV it isn't given where a jump in the difference between their MP2 correlation energies suggests otherwise, as at about 0.2% of points. MP2 and CCSD(T) correlate all 16 electrons.", "formulas": "ZBL, Kr–C and Molière aren't calculations of this pair. They're the general screened Coulomb formulas that simulators of sputtering and implantation use, with the last two on Firsov's screening length, as in SDTrimSP's manual (Mutzke et al., report IPP 2019-02).", "numerical_checks": "A sample of 89 pairs was searched again, about twice as widely. Atoms with open d shells are the hardest to search, and there is one such atom in 39 of those pairs, and two in 14. Of the sample's 1845 distances, the second search was over 0.05 eV lower at 5 (at worst by 0.08 eV, for Mg–La at 2.2 Å, or 4% of its energy of 2.11 eV), and the first at 4 (at worst by 0.12 eV, for Br–Zr at 2 Å, or 7.1% of its energy of -1.67 eV). At 24 test geometries of 12 pairs, a much finer grid, exact integrals on the same density, and dropping fewer nearly dependent functions each moved r²SCAN's repulsion by at most 0.004 eV, and at most 0.7%.", "lab_check": "This sort of pair hasn't been checked against measurements, which we have only for pairs of noble gases. Pairs of noble gases missed our check against 26 curves of 14 pairs, which were fitted to the scattering of fast beams between 1954 and 1974, and mostly come from one review (Leonas, Sov. Phys. Usp. 15, 266 (1973)). At the middles of those curves, from 0.4 to 78 eV, r²SCAN's closest approach is off by a mean 5.4% (the mark was 5%, the signed mean is +3.7% and the worst 13%), CCSD(T)'s by 5.4% and the ZBL formula's by 9.7%. In its changes between pairs, of a mean 0.61 Å, r²SCAN is off by 21% (the mark was a third), with the right sign in 219 of the 222 over 0.1 Å.", "free_atoms_in_r²SCAN": {"B": {"spin": 1, "highest_filled_level_eV": -4.58}, "Na": {"spin": 1, "highest_filled_level_eV": -3.11}}, "energies_eV": [{"distance_Å": 0.05, "r²SCAN": 11363.5, "LDA": 11363.3, "PBE0": 11364.4, "ωB97M-V": 11365.1, "Hartree–Fock": 11366.9, "MP2": 11364.7, "CCSD(T)": 11364.9, "ZBL": 11121.2, "Kr–C": 11615.0, "Molière": 11057.4}, {"distance_Å": 0.07, "r²SCAN": 7278.4, "LDA": 7276.4, "PBE0": 7279.4, "ωB97M-V": 7280.7, "Hartree–Fock": 7282.6, "MP2": 7280.3, "CCSD(T)": 7280.5, "ZBL": 7040.4, "Kr–C": 7418.6, "Molière": 7055.3}, {"distance_Å": 0.1, "r²SCAN": 4359.4, "LDA": 4356.4, "PBE0": 4360.1, "ωB97M-V": 4361.5, "Hartree–Fock": 4363.4, "MP2": 4361.1, "CCSD(T)": 4361.3, "ZBL": 4174.3, "Kr–C": 4441.2, "Molière": 4233.0}, {"distance_Å": 0.125, "r²SCAN": 3068.7, "LDA": 3065.4, "PBE0": 3069.0, "ωB97M-V": 3070.2, "Hartree–Fock": 3071.8, "MP2": 3069.7, "CCSD(T)": 3069.8, "ZBL": 2938.1, "Kr–C": 3147.7, "Molière": 3006.4}, {"distance_Å": 0.15, "r²SCAN": 2256.6, "LDA": 2253.3, "PBE0": 2256.7, "ωB97M-V": 2257.7, "Hartree–Fock": 2258.9, "MP2": 2257.1, "CCSD(T)": 2257.2, "ZBL": 2169.3, "Kr–C": 2340.7, "Molière": 2239.2}, {"distance_Å": 0.2, "r²SCAN": 1343.4, "LDA": 1339.9, "PBE0": 1343.2, "ωB97M-V": 1343.9, "Hartree–Fock": 1344.9, "MP2": 1343.3, "CCSD(T)": 1343.4, "ZBL": 1296.8, "Kr–C": 1423.1, "Molière": 1364.6}, {"distance_Å": 0.25, "r²SCAN": 885.0, "LDA": 881.2, "PBE0": 884.6, "ωB97M-V": 885.4, "Hartree–Fock": 886.3, "MP2": 885.0, "CCSD(T)": 884.9, "ZBL": 839.4, "Kr–C": 940.0, "Molière": 905.1}, {"distance_Å": 0.3, "r²SCAN": 627.1, "LDA": 623.5, "PBE0": 627.1, "ωB97M-V": 627.9, "Hartree–Fock": 629.2, "MP2": 628.1, "CCSD(T)": 628.4, "ZBL": 572.5, "Kr–C": 655.5, "Molière": 636.4}, {"distance_Å": 0.35, "r²SCAN": 454.8, "LDA": 451.2, "PBE0": 454.8, "ωB97M-V": 455.3, "Hartree–Fock": 458.4, "MP2": 456.2, "CCSD(T)": 456.6, "ZBL": 405.5, "Kr–C": 475.0, "Molière": 467.0}, {"distance_Å": 0.4, "r²SCAN": 331.6, "LDA": 328.5, "PBE0": 331.5, "ωB97M-V": 331.9, "Hartree–Fock": 334.3, "MP2": 332.5, "CCSD(T)": 332.9, "ZBL": 295.8, "Kr–C": 354.1, "Molière": 354.2}, {"distance_Å": 0.45, "r²SCAN": 243.1, "LDA": 240.5, "PBE0": 242.9, "ωB97M-V": 243.3, "Hartree–Fock": 245.0, "MP2": 243.6, "CCSD(T)": 243.9, "ZBL": 220.9, "Kr–C": 269.8, "Molière": 275.6}, {"distance_Å": 0.5, "r²SCAN": 179.6, "LDA": 177.4, "PBE0": 179.5, "ωB97M-V": 179.8, "Hartree–Fock": 181.2, "MP2": 180.0, "CCSD(T)": 180.2, "ZBL": 168.3, "Kr–C": 209.3, "Molière": 218.8}, {"distance_Å": 0.6, "r²SCAN": 101.4, "LDA": 99.71, "PBE0": 101.3, "ωB97M-V": 101.6, "Hartree–Fock": 102.6, "MP2": 101.6, "CCSD(T)": 101.8, "ZBL": 102.3, "Kr–C": 131.2, "Molière": 144.4}, {"distance_Å": 0.7, "r²SCAN": 59.86, "LDA": 58.46, "PBE0": 59.93, "ωB97M-V": 60.14, "Hartree–Fock": 61.35, "MP2": 60.26, "CCSD(T)": 60.41, "ZBL": 65.37, "Kr–C": 85.91, "Molière": 99.36}, {"distance_Å": 0.8, "r²SCAN": 37.15, "LDA": 35.96, "PBE0": 37.24, "ωB97M-V": 37.42, "Hartree–Fock": 38.53, "MP2": 37.52, "CCSD(T)": 37.65, "ZBL": 43.36, "Kr–C": 58.18, "Molière": 70.4}, {"distance_Å": 0.9, "r²SCAN": 24.27, "LDA": 23.26, "PBE0": 24.39, "ωB97M-V": 24.56, "Hartree–Fock": 25.57, "MP2": 24.66, "CCSD(T)": 24.77, "ZBL": 29.61, "Kr–C": 40.49, "Molière": 50.9}, {"distance_Å": 1.0, "r²SCAN": 16.63, "LDA": 15.78, "PBE0": 16.77, "ωB97M-V": 16.93, "Hartree–Fock": 17.87, "MP2": 17.04, "CCSD(T)": 17.13, "ZBL": 20.69, "Kr–C": 28.82, "Molière": 37.36}, {"distance_Å": 1.1, "r²SCAN": 11.81, "LDA": 11.1, "PBE0": 11.97, "ωB97M-V": 12.11, "Hartree–Fock": 13.01, "MP2": 12.24, "CCSD(T)": 12.31, "ZBL": 14.74, "Kr–C": 20.9, "Molière": 27.74}, {"distance_Å": 1.2, "r²SCAN": 8.537, "LDA": 7.943, "PBE0": 8.699, "ωB97M-V": 8.832, "Hartree–Fock": 9.678, "MP2": 8.968, "CCSD(T)": 9.029, "ZBL": 10.67, "Kr–C": 15.39, "Molière": 20.78}, {"distance_Å": 1.3, "r²SCAN": 6.151, "LDA": 5.638, "PBE0": 6.304, "ωB97M-V": 6.421, "Hartree–Fock": 7.228, "MP2": 6.564, "CCSD(T)": 6.612, "ZBL": 7.823, "Kr–C": 11.49, "Molière": 15.68}, {"distance_Å": 1.4, "r²SCAN": 4.332, "LDA": 3.876, "PBE0": 4.468, "ωB97M-V": 4.568, "Hartree–Fock": 5.339, "MP2": 4.707, "CCSD(T)": 4.746, "ZBL": 5.807, "Kr–C": 8.671, "Molière": 11.91}, {"distance_Å": 1.5, "r²SCAN": 2.923, "LDA": 2.517, "PBE0": 3.046, "ωB97M-V": 3.131, "Hartree–Fock": 3.867, "MP2": 3.256, "CCSD(T)": 3.292, "ZBL": 4.358, "Kr–C": 6.606, "Molière": 9.094}, {"distance_Å": 1.6, "r²SCAN": 1.838, "LDA": 1.484, "PBE0": 1.959, "ωB97M-V": 2.035, "Hartree–Fock": 2.733, "MP2": 2.138, "CCSD(T)": 2.175, "ZBL": 3.302, "Kr–C": 5.072, "Molière": 6.974}, {"distance_Å": 1.8, "r²SCAN": 0.424, "LDA": 0.18, "PBE0": 0.565, "ωB97M-V": 0.634, "Hartree–Fock": 1.258, "MP2": 0.699, "CCSD(T)": 0.741, "ZBL": 1.947, "Kr–C": 3.048, "Molière": 4.148}, {"distance_Å": 2.0, "r²SCAN": -0.411, "LDA": -0.696, "PBE0": -0.293, "ωB97M-V": -0.172, "Hartree–Fock": 0.452, "MP2": -0.1, "CCSD(T)": -0.082, "ZBL": 1.185, "Kr–C": 1.868, "Molière": 2.499}, {"distance_Å": 2.2, "r²SCAN": -0.915, "LDA": -1.126, "PBE0": -0.778, "ωB97M-V": -0.646, "Hartree–Fock": -0.102, "MP2": -0.58, "CCSD(T)": -0.565, "ZBL": 0.742, "Kr–C": 1.161, "Molière": 1.52}], "closest_approach": {"about": "The turning point of a head-on collision with that energy in the centre-of-mass frame, by interpolating each method's energies.", "values": [{"energy_eV": 1, "distance_Å": {"r²SCAN": 1.705, "LDA": 1.663, "PBE0": 1.726, "ωB97M-V": 1.736, "Hartree–Fock": 1.855, "MP2": 1.747, "CCSD(T)": 1.754, "ZBL": 2.071, "Kr–C": 2.264, "Molière": 2.371}, "formulas'_errors_in_%_of_r²SCAN's_distance": {"ZBL": 21.5, "Kr–C": 32.8, "Molière": 39.1}, "of_the_methods_but_Hartree–Fock": {"spread_in_%_of_r²SCAN's_distance": 5.4, "against_ZBL": "all stop the atoms closer together"}}, {"energy_eV": 3, "distance_Å": {"r²SCAN": 1.494, "LDA": 1.461, "PBE0": 1.504, "ωB97M-V": 1.511, "Hartree–Fock": 1.574, "MP2": 1.521, "CCSD(T)": 1.524, "ZBL": 1.635, "Kr–C": 1.806, "Molière": 1.927}, "formulas'_errors_in_%_of_r²SCAN's_distance": {"ZBL": 9.5, "Kr–C": 20.9, "Molière": 29.0}, "of_the_methods_but_Hartree–Fock": {"spread_in_%_of_r²SCAN's_distance": 4.2, "against_ZBL": "all stop the atoms closer together"}}, {"energy_eV": 10, "distance_Å": {"r²SCAN": 1.151, "LDA": 1.131, "PBE0": 1.156, "ωB97M-V": 1.16, "Hartree–Fock": 1.189, "MP2": 1.165, "CCSD(T)": 1.167, "ZBL": 1.22, "Kr–C": 1.349, "Molière": 1.465}, "formulas'_errors_in_%_of_r²SCAN's_distance": {"ZBL": 6.0, "Kr–C": 17.2, "Molière": 27.2}, "of_the_methods_but_Hartree–Fock": {"spread_in_%_of_r²SCAN's_distance": 3.1, "against_ZBL": "all stop the atoms closer together"}}, {"energy_eV": 30, "distance_Å": {"r²SCAN": 0.849, "LDA": 0.84, "PBE0": 0.85, "ωB97M-V": 0.851, "Hartree–Fock": 0.859, "MP2": 0.852, "CCSD(T)": 0.853, "ZBL": 0.896, "Kr–C": 0.988, "Molière": 1.073}, "formulas'_errors_in_%_of_r²SCAN's_distance": {"ZBL": 5.6, "Kr–C": 16.4, "Molière": 26.5}, "of_the_methods_but_Hartree–Fock": {"spread_in_%_of_r²SCAN's_distance": 1.5, "against_ZBL": "all stop the atoms closer together"}}, {"energy_eV": 100, "distance_Å": {"r²SCAN": 0.603, "LDA": 0.599, "PBE0": 0.602, "ωB97M-V": 0.603, "Hartree–Fock": 0.605, "MP2": 0.603, "CCSD(T)": 0.603, "ZBL": 0.605, "Kr–C": 0.663, "Molière": 0.698}, "formulas'_errors_in_%_of_r²SCAN's_distance": {"ZBL": 0.4, "Kr–C": 10.0, "Molière": 15.9}, "of_the_methods_but_Hartree–Fock": {"spread_in_%_of_r²SCAN's_distance": 0.6, "against_ZBL": "all stop the atoms closer together"}}, {"energy_eV": 300, "distance_Å": {"r²SCAN": 0.416, "LDA": 0.4145, "PBE0": 0.4159, "ωB97M-V": 0.4162, "Hartree–Fock": 0.4173, "MP2": 0.4164, "CCSD(T)": 0.4166, "ZBL": 0.3977, "Kr–C": 0.4301, "Molière": 0.4326}, "formulas'_errors_in_%_of_r²SCAN's_distance": {"ZBL": -4.4, "Kr–C": 3.4, "Molière": 4.0}, "of_the_methods_but_Hartree–Fock": {"spread_in_%_of_r²SCAN's_distance": 0.5, "against_ZBL": "all stop the atoms farther apart"}}, {"energy_eV": 1000, "distance_Å": {"r²SCAN": 0.2343, "LDA": 0.2338, "PBE0": 0.2342, "ωB97M-V": 0.2343, "Hartree–Fock": 0.2344, "MP2": 0.2343, "CCSD(T)": 0.2343, "ZBL": 0.229, "Kr–C": 0.242, "Molière": 0.2371}, "formulas'_errors_in_%_of_r²SCAN's_distance": {"ZBL": -2.3, "Kr–C": 3.3, "Molière": 1.2}, "of_the_methods_but_Hartree–Fock": {"spread_in_%_of_r²SCAN's_distance": 0.2, "against_ZBL": "all stop the atoms farther apart"}}, {"energy_eV": 3000, "distance_Å": {"r²SCAN": 0.1267, "LDA": 0.1267, "PBE0": 0.1268, "ωB97M-V": 0.1268, "Hartree–Fock": 0.1268, "MP2": 0.1268, "CCSD(T)": 0.1268, "ZBL": 0.1234, "Kr–C": 0.1288, "Molière": 0.1252}, "formulas'_errors_in_%_of_r²SCAN's_distance": {"ZBL": -2.6, "Kr–C": 1.6, "Molière": -1.2}, "of_the_methods_but_Hartree–Fock": {"spread_in_%_of_r²SCAN's_distance": 0.1, "against_ZBL": "all stop the atoms farther apart"}}]}, "momentum_transfer_cross_section": {"about": "The classical scattering integral of 1 − cos θ over the impact area, at that energy in the centre-of-mass frame, by our own quadrature. A calculated curve counts only where it's positive, so the pair's attraction is left out. The nuclear stopping is the energy that the moving atom loses to one at rest, integrated over the impact area, and so is that area times half its loss in a head-on collision. It's for the elements' mean masses, and leaves out electronic stopping.", "values": [{"energy_eV": 100, "area_Å²": {"r²SCAN": 1.43, "LDA": 1.41, "PBE0": 1.43, "ωB97M-V": 1.43, "Hartree–Fock": 1.44, "MP2": 1.43, "CCSD(T)": 1.43, "ZBL": 1.5, "Kr–C": 1.82, "Molière": 2.09}, "formulas'_errors_in_%_of_r²SCAN's_area": {"ZBL": 5.4, "Kr–C": 27.4, "Molière": 46.3}, "nuclear_stopping": {"B on Na": {"energy_in_the_laboratory_eV": 147, "eV_Å²": {"r²SCAN": 91.3, "ZBL": 96.2}}, "Na on B": {"energy_in_the_laboratory_eV": 313, "eV_Å²": {"r²SCAN": 194.0, "ZBL": 205.0}}}}, {"energy_eV": 300, "area_Å²": {"r²SCAN": 0.721, "LDA": 0.715, "PBE0": 0.72, "ωB97M-V": 0.721, "Hartree–Fock": 0.724, "MP2": 0.721, "CCSD(T)": 0.722, "ZBL": 0.688, "Kr–C": 0.818, "Molière": 0.868}, "formulas'_errors_in_%_of_r²SCAN's_area": {"ZBL": -4.5, "Kr–C": 13.4, "Molière": 20.5}, "nuclear_stopping": {"B on Na": {"energy_in_the_laboratory_eV": 441, "eV_Å²": {"r²SCAN": 138.0, "ZBL": 132.0}}, "Na on B": {"energy_in_the_laboratory_eV": 938, "eV_Å²": {"r²SCAN": 294.0, "ZBL": 281.0}}}}, {"energy_eV": 1000, "area_Å²": {"r²SCAN": 0.272, "LDA": 0.271, "PBE0": 0.272, "ωB97M-V": 0.273, "Hartree–Fock": 0.273, "MP2": 0.273, "CCSD(T)": 0.273, "ZBL": 0.251, "Kr–C": 0.287, "Molière": 0.283}, "formulas'_errors_in_%_of_r²SCAN's_area": {"ZBL": -7.8, "Kr–C": 5.4, "Molière": 3.8}, "nuclear_stopping": {"B on Na": {"energy_in_the_laboratory_eV": 1470, "eV_Å²": {"r²SCAN": 174.0, "ZBL": 161.0}}, "Na on B": {"energy_in_the_laboratory_eV": 3127, "eV_Å²": {"r²SCAN": 371.0, "ZBL": 342.0}}}}, {"energy_eV": 3000, "area_Å²": {"r²SCAN": 0.0877, "LDA": 0.0875, "PBE0": 0.0877, "ωB97M-V": 0.0877, "Hartree–Fock": 0.0878, "MP2": 0.0877, "CCSD(T)": 0.0877, "ZBL": 0.0832, "Kr–C": 0.0921, "Molière": 0.088}, "formulas'_errors_in_%_of_r²SCAN's_area": {"ZBL": -5.2, "Kr–C": 5.0, "Molière": 0.4}, "nuclear_stopping": {"B on Na": {"energy_in_the_laboratory_eV": 4411, "eV_Å²": {"r²SCAN": 168.0, "ZBL": 160.0}}, "Na on B": {"energy_in_the_laboratory_eV": 9380, "eV_Å²": {"r²SCAN": 358.0, "ZBL": 339.0}}}}]}, "electronic_states": {"about": "In r²SCAN. The screening is the energy as a share of the bare nuclei's repulsion. The spin is the excess of electrons with one spin over those with the other, or 2S. Where S² is well over S(S + 1), the determinant mixes several spin states, and its spin needn't be the true ground state's. Other methods' spins are given where their lowest configuration's differs. A dipole is positive if the second atom's end is. The next configuration's energy is over the lowest's, and is given only where one that was run lies within 1 eV. It has to differ in its numbers of σ, π, δ or φ electrons, or of doubly filled orbitals.", "values": [{"distance_Å": 0.05, "screening": 0.717, "electrons": "10 σ, 6 π", "spin": 2, "S²": 2.01, "highest_filled_level_eV": -8.29, "dipole_D": -0.41, "starts_tried": 9}, {"distance_Å": 0.07, "screening": 0.643, "electrons": "10 σ, 6 π", "spin": 2, "S²": 2.01, "highest_filled_level_eV": -7.92, "dipole_D": -0.78, "starts_tried": 8}, {"distance_Å": 0.1, "screening": 0.55, "electrons": "10 σ, 6 π", "spin": 2, "S²": 2.01, "highest_filled_level_eV": -7.5, "dipole_D": -1.35, "starts_tried": 9}, {"distance_Å": 0.125, "screening": 0.484, "electrons": "10 σ, 6 π", "spin": 2, "S²": 2.02, "highest_filled_level_eV": -7.33, "dipole_D": -1.75, "starts_tried": 10}, {"distance_Å": 0.15, "screening": 0.427, "electrons": "10 σ, 6 π", "spin": 2, "S²": 2.02, "highest_filled_level_eV": -6.82, "dipole_D": -2.07, "starts_tried": 10}, {"distance_Å": 0.2, "screening": 0.339, "electrons": "10 σ, 6 π", "spin": 2, "S²": 2.03, "highest_filled_level_eV": -6.21, "dipole_D": -2.5, "starts_tried": 10}, {"distance_Å": 0.25, "screening": 0.279, "electrons": "10 σ, 6 π", "spin": 2, "S²": 2.12, "highest_filled_level_eV": -6.01, "dipole_D": -2.58, "next_configuration_eV": 0.95, "starts_tried": 12}, {"distance_Å": 0.3, "screening": 0.238, "electrons": "10 σ, 6 π", "spin": 4, "S²": 6.0, "highest_filled_level_eV": -5.63, "dipole_D": -1.03, "starts_tried": 10}, {"distance_Å": 0.35, "screening": 0.201, "electrons": "11 σ, 5 π", "spin": 2, "S²": 2.0, "highest_filled_level_eV": -4.01, "dipole_D": -1.66, "starts_tried": 12}, {"distance_Å": 0.4, "screening": 0.167, "electrons": "11 σ, 5 π", "spin": 2, "S²": 2.0, "highest_filled_level_eV": -3.9, "dipole_D": -1.59, "next_configuration_eV": 0.98, "starts_tried": 12}, {"distance_Å": 0.45, "screening": 0.138, "electrons": "11 σ, 5 π", "spin": 2, "S²": 2.0, "highest_filled_level_eV": -3.94, "dipole_D": -1.43, "next_configuration_eV": 0.81, "starts_tried": 11}, {"distance_Å": 0.5, "screening": 0.113, "electrons": "11 σ, 5 π", "spin": 2, "S²": 2.0, "highest_filled_level_eV": -4.06, "dipole_D": -1.25, "next_configuration_eV": 0.6, "starts_tried": 11}, {"distance_Å": 0.6, "screening": 0.0768, "electrons": "11 σ, 5 π", "spin": 2, "S²": 2.0, "highest_filled_level_eV": -3.86, "dipole_D": -0.99, "next_configuration_eV": 0.04, "starts_tried": 12}, {"distance_Å": 0.7, "screening": 0.0529, "electrons": "10 σ, 6 π", "spin": 2, "S²": 2.01, "highest_filled_level_eV": -3.61, "dipole_D": 5.19, "next_configuration_eV": 0.61, "starts_tried": 11}, {"distance_Å": 0.8, "screening": 0.0375, "electrons": "10 σ, 6 π", "spin": 2, "S²": 2.01, "highest_filled_level_eV": -3.83, "dipole_D": 5.5, "starts_tried": 10}, {"distance_Å": 0.9, "screening": 0.0276, "electrons": "10 σ, 6 π", "spin": 2, "S²": 2.02, "highest_filled_level_eV": -4.06, "dipole_D": 5.61, "starts_tried": 11}, {"distance_Å": 1.0, "screening": 0.021, "electrons": "10 σ, 6 π", "spin": 2, "S²": 2.02, "highest_filled_level_eV": -4.22, "dipole_D": 5.67, "starts_tried": 11}, {"distance_Å": 1.1, "screening": 0.0164, "electrons": "10 σ, 6 π", "spin": 2, "S²": 2.03, "highest_filled_level_eV": -4.25, "dipole_D": 5.71, "starts_tried": 11}, {"distance_Å": 1.2, "screening": 0.0129, "electrons": "10 σ, 6 π", "spin": 2, "S²": 2.03, "highest_filled_level_eV": -4.18, "dipole_D": 5.72, "starts_tried": 11}, {"distance_Å": 1.3, "screening": 0.0101, "electrons": "10 σ, 6 π", "spin": 2, "S²": 2.03, "highest_filled_level_eV": -4.04, "dipole_D": 5.68, "starts_tried": 11}, {"distance_Å": 1.4, "screening": 0.00766, "electrons": "10 σ, 6 π", "spin": 2, "S²": 2.03, "highest_filled_level_eV": -3.88, "dipole_D": 5.64, "starts_tried": 11}, {"distance_Å": 1.5, "screening": 0.00554, "electrons": "10 σ, 6 π", "spin": 2, "S²": 2.03, "highest_filled_level_eV": -3.72, "dipole_D": 5.61, "starts_tried": 11}, {"distance_Å": 1.6, "screening": 0.00371, "electrons": "10 σ, 6 π", "spin": 2, "S²": 2.02, "highest_filled_level_eV": -3.57, "dipole_D": 5.63, "next_configuration_eV": 0.82, "starts_tried": 11}, {"distance_Å": 1.8, "screening": 0.000964, "electrons": "10 σ, 6 π", "spin": 2, "S²": 2.01, "highest_filled_level_eV": -3.33, "dipole_D": 5.89, "next_configuration_eV": 0.24, "starts_tried": 14}, {"distance_Å": 2.0, "screening": -0.00104, "electrons": "11 σ, 5 π", "spin": 2, "S²": 2.01, "highest_filled_level_eV": -3.44, "dipole_D": 5.11, "next_configuration_eV": 0.15, "starts_tried": 14}, {"distance_Å": 2.2, "screening": -0.00254, "electrons": "11 σ, 5 π", "spin": 2, "S²": 2.01, "highest_filled_level_eV": -3.25, "dipole_D": 5.56, "next_configuration_eV": 0.4, "starts_tried": 14}]}, "convergence_with_the_basis": [{"distance_Å": 0.125, "r²SCAN_eV": {"double_zeta": 3073.2, "triple_zeta": 3068.7, "quadruple_zeta": 3068.4}, "triple_over_quadruple_in_%": 0.0}, {"distance_Å": 0.4, "r²SCAN_eV": {"double_zeta": 333.7, "triple_zeta": 331.6, "quadruple_zeta": 331.4}, "triple_over_quadruple_in_%": 0.0}, {"distance_Å": 0.9, "r²SCAN_eV": {"double_zeta": 24.62, "triple_zeta": 24.27, "quadruple_zeta": 24.25}, "triple_over_quadruple_in_%": 0.1}, {"distance_Å": 1.5, "r²SCAN_eV": {"double_zeta": 2.95, "triple_zeta": 2.923, "quadruple_zeta": 2.921}, "triple_over_quadruple_in_%": 0.1}], "against_VASP": {"about": "How close VASP's PAW files can come. These are other runs than those above: r²SCAN without spin and with Fermi smearing of 0.3 eV, for the pair and its atoms, so that both codes treat spin and occupations alike. The values are free energies. VASP had its PBE-made files, a cubic box of 11 Å and the stated cutoff. Its error is against PySCF with all electrons, and includes those of its frozen cores, its overlapping spheres, its cutoff and its box, and that of PySCF's basis. The box's reached 3.5% in tests with Cs, at 3 eV. VASP's error is given as a percentage only where the all-electron repulsion is over 3 eV. A null is a run that didn't converge or finish, as VASP's may not where its spheres overlap far.", "values": [{"distance_Å": 0.45, "all_electrons_eV": 243.3, "VASP_eV": {"B and Na at 400 eV": 51.66, "B and Na_pv at 400 eV": 235.1, "B_h_GW and Na_sv_GW at 900 eV": 229.9}, "error_in_%": {"B and Na at 400 eV": -78.8, "B and Na_pv at 400 eV": -3.4, "B_h_GW and Na_sv_GW at 900 eV": -5.5}}, {"distance_Å": 0.5, "all_electrons_eV": 179.8, "VASP_eV": {"B and Na at 400 eV": 42.61, "B and Na_pv at 400 eV": 180.2, "B_h_GW and Na_sv_GW at 900 eV": 170.7}, "error_in_%": {"B and Na at 400 eV": -76.3, "B and Na_pv at 400 eV": 0.2, "B_h_GW and Na_sv_GW at 900 eV": -5.0}}, {"distance_Å": 0.6, "all_electrons_eV": 101.4, "VASP_eV": {"B and Na at 400 eV": 31.47, "B and Na_pv at 400 eV": 107.1, "B_h_GW and Na_sv_GW at 900 eV": 97.19}, "error_in_%": {"B and Na at 400 eV": -69.0, "B and Na_pv at 400 eV": 5.6, "B_h_GW and Na_sv_GW at 900 eV": -4.1}}, {"distance_Å": 0.7, "all_electrons_eV": 60.12, "VASP_eV": {"B and Na at 400 eV": 25.69, "B and Na_pv at 400 eV": 64.08, "B_h_GW and Na_sv_GW at 900 eV": 59.06}, "error_in_%": {"B and Na at 400 eV": -57.3, "B and Na_pv at 400 eV": 6.6, "B_h_GW and Na_sv_GW at 900 eV": -1.8}}, {"distance_Å": 0.8, "all_electrons_eV": 37.65, "VASP_eV": {"B and Na at 400 eV": 21.84, "B and Na_pv at 400 eV": 39.16, "B_h_GW and Na_sv_GW at 900 eV": 38.11}, "error_in_%": {"B and Na at 400 eV": -42.0, "B and Na_pv at 400 eV": 4.0, "B_h_GW and Na_sv_GW at 900 eV": 1.2}}, {"distance_Å": 0.9, "all_electrons_eV": 24.9, "VASP_eV": {"B and Na at 400 eV": 18.36, "B and Na_pv at 400 eV": 25.16, "B_h_GW and Na_sv_GW at 900 eV": 25.66}, "error_in_%": {"B and Na at 400 eV": -26.3, "B and Na_pv at 400 eV": 1.0, "B_h_GW and Na_sv_GW at 900 eV": 3.1}}, {"distance_Å": 1.0, "all_electrons_eV": 17.33, "VASP_eV": {"B and Na at 400 eV": 15.01, "B and Na_pv at 400 eV": 17.28, "B_h_GW and Na_sv_GW at 900 eV": 17.93}, "error_in_%": {"B and Na at 400 eV": -13.4, "B and Na_pv at 400 eV": -0.3, "B_h_GW and Na_sv_GW at 900 eV": 3.5}}, {"distance_Å": 1.1, "all_electrons_eV": 12.53, "VASP_eV": {"B and Na at 400 eV": 11.96, "B and Na_pv at 400 eV": 12.56, "B_h_GW and Na_sv_GW at 900 eV": 12.92}, "error_in_%": {"B and Na at 400 eV": -4.6, "B and Na_pv at 400 eV": 0.2, "B_h_GW and Na_sv_GW at 900 eV": 3.1}}, {"distance_Å": 1.2, "all_electrons_eV": 9.246, "VASP_eV": {"B and Na at 400 eV": 9.302, "B and Na_pv at 400 eV": 9.361, "B_h_GW and Na_sv_GW at 900 eV": 9.503}, "error_in_%": {"B and Na at 400 eV": 0.6, "B and Na_pv at 400 eV": 1.3, "B_h_GW and Na_sv_GW at 900 eV": 2.8}}, {"distance_Å": 1.3, "all_electrons_eV": 6.822, "VASP_eV": {"B and Na at 400 eV": 7.043, "B and Na_pv at 400 eV": 6.952, "B_h_GW and Na_sv_GW at 900 eV": 7.018}, "error_in_%": {"B and Na at 400 eV": 3.2, "B and Na_pv at 400 eV": 1.9, "B_h_GW and Na_sv_GW at 900 eV": 2.9}}, {"distance_Å": 1.4, "all_electrons_eV": 4.954, "VASP_eV": {"B and Na at 400 eV": 5.173, "B and Na_pv at 400 eV": 5.043, "B_h_GW and Na_sv_GW at 900 eV": 5.124}, "error_in_%": {"B and Na at 400 eV": 4.4, "B and Na_pv at 400 eV": 1.8, "B_h_GW and Na_sv_GW at 900 eV": 3.4}}, {"distance_Å": 1.5, "all_electrons_eV": 3.494, "VASP_eV": {"B and Na at 400 eV": 3.666, "B and Na_pv at 400 eV": 3.548, "B_h_GW and Na_sv_GW at 900 eV": 3.649}, "error_in_%": {"B and Na at 400 eV": 4.9, "B and Na_pv at 400 eV": 1.6, "B_h_GW and Na_sv_GW at 900 eV": 4.5}}, {"distance_Å": 1.6, "all_electrons_eV": 2.356, "VASP_eV": {"B and Na at 400 eV": 2.479, "B and Na_pv at 400 eV": 2.393, "B_h_GW and Na_sv_GW at 900 eV": 2.499}}]}, "run_times": ["a free atom's levels in PySCF, in r²SCAN and then Hartree–Fock, to choose its frozen core, 2 runs (1 atoms): 2 to 3 s each on 16 vCPUs (AMD EPYC).", "all-electron runs of a free atom in PySCF: a search of its configurations in r²SCAN, and then LDA, PBE0, ωB97M-V, Hartree–Fock, MP2 and CCSD(T), 2 runs (1 atoms): 6 to 11 s each on 16 vCPUs (AMD EPYC).", "all-electron runs of the pair at each distance in PySCF: a search of its configurations in r²SCAN, and then LDA, PBE0, ωB97M-V, Hartree–Fock, MP2 and CCSD(T) (2 atoms): 391 s on 16 vCPUs (AMD EPYC).", "a search of the pair's configurations, in all-electron Hartree–Fock in PySCF (2 atoms): 45 s on 16 vCPUs (AMD EPYC).", "all-electron r²SCAN single points without spin in PySCF, of the pair and its atoms (2 atoms): 22 s on 16 vCPUs (Intel Xeon)."]}